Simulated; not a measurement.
{"formula": "CaLa6Mg5", "space_group": "Cmmm", "property": "plasma frequency and Fermi velocity", "method": {"name": "r²SCAN", "program": "The DFT code and BoltzTraP2 26.3.1", "known_error": "In our tests on 28 metals, its plasma frequencies missed the measured ones by 13% in the median and were mostly too high, most of all in the magnets Fe and FeSn, at 1.7 and 2.6 times the measured."}, "notes": ["BoltzTraP2 interpolated the bands from 1672 irreducible k-points. The sums over the Fermi surface are at 300 K, without spin–orbit coupling. The plasma frequency is Drude's, unscreened. All electrons are taken to have one mean free path λ, which isn't calculated. Correlations that make electrons heavier are left out."], "structure": {"cell": {"a": 5.686, "b": 17.119, "c": 8.056}, "sites": [["Ca", "2a", 0, 0, 0], ["La", "4l", 0, 0.5, 0.2657], ["La", "8n", 0, 0.1719, 0.2587], ["Mg", "2d", 0, 0, 0.5], ["Mg", "4i", 0, 0.3388, 0], ["Mg", "4j", 0, 0.3351, 0.5]], "relaxed_in": "r²SCAN", "starting_structure": "a calculated one from the Alexandria database"}, "values": {"plasma_frequency_eV": 2.18, "rms_fermi_velocity_1e5_m_per_s": 2.37, "resistivity_times_mean_free_path_1e-16_ohm_m2": 26.1, "lowest_plasma_frequency_eV": 1.81, "highest_plasma_frequency_eV": 2.43, "resistivity_times_mean_free_path_along_best_axis_1e-16_ohm_m2": 22.6, "resistivity_times_mean_free_path_along_worst_axis_1e-16_ohm_m2": 35.3}, "ground_state": {"method": "r²SCAN", "program": "dft", "energy_above_hull_meV_per_atom": 26, "magnetic_order": "none"}, "notes_on_the_results": {"notes": ["The plasma frequency is 2.43 eV along c, 2.26 along a and 1.81 along b, with a root mean square of 2.18. On their own k-mesh, these sums have 1.06 states per eV and atom at the Fermi level.", "The resistivity times λ is 22.6 × 10⁻¹⁶ Ω m² along a, 23.7 along c and 35.3 along b, with a harmonic mean of 26.1."]}, "run_times": {"this_property": ["r²SCAN single point with band energies, 9 runs (12 atoms, 144 k-points): from 16 s (bands at 45 k-points) to 1.7 min (bands at 1,672 k-points) on 16 vCPUs (AMD EPYC), summing to 5.5 min.", "BoltzTraP2, band interpolation and Boltzmann transport, 5 runs (12 atoms): from 3 s (10 bands, 45 irreducible k-points) to 18 s (11 bands, 1,672 irreducible k-points) on 4 vCPUs (AMD EPYC), summing to 34 s.", "Together these used 90 vCPU-minutes."]}}